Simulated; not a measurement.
{"formula": "Y4C", "space_group": "P-3m1", "property": "optical response and colour of a metal", "method": {"name": "r²SCAN", "program": "dft", "known_error": "In our tests on 21 metals, its reflectance near 633 nm missed the measured one by 4 percentage points in the median, but by 19 to 28 in copper, TiN and AuAl₂, and in an earlier test by 38 in VN."}, "notes": ["The spectrum is that of independent particles, without local fields or spin–orbit coupling. The free electrons' damping isn't calculated, but taken as 0.1 eV. The transitions between bands are smeared by 0.1 eV, and their lifetimes, which would smooth peaks and dips, are left out.", "A reflectance is a flat surface's at normal incidence, and the colour is that of its mirror reflection in daylight. They and ε are means over polarisations. The film is free-standing and has that mean ε, and the sunlight is AM1.5G. The sphere is far smaller than the wavelength, and a value for a range is a mean over photon energy. The dip is the lowest clear local minimum from 390 to 750 nm, and its place is only rough.", "These are the figures of the magnetic order that is given, and can change much with that order. The plasma energy and colour can be far off if the moments are false.", "The lowest plasmon is taken as the first energy at which ε₁ rises through zero with an ε₂ under 2, or under 5 if that zero is sharp. The strongest peak of energy loss can lie far higher. Over 8 eV ε₁ often grazes zero, so the plasmon can be many eV wide, and another zero could have counted. Its energy hasn't been tested against measurement.", "The remaining notes are on the crystal's structure and ground state.", "r²SCAN can give a metal moments that are too large, or that the real one lacks, and can choose the wrong order."], "caution": "The crystal's structure or ground state is in some doubt; see the notes after the results.", "structure": {"cell": {"a": 3.584, "c": 12.471}, "sites": [["Y", "2d", "1/3", "2/3", 0.1079], ["Y", "2d", "1/3", "2/3", 0.3863], ["C", "1a", 0, 0, 0]], "relaxed_in": "r²SCAN", "starting_structure": "a calculated one from the Alexandria database"}, "values": {"unscreened_plasma_energy_of_free_electrons_eV": 1.95, "least_unscreened_plasma_energy_over_polarisations_eV": 0.6, "polarisation_of_plasmon_and_onset": "across c", "lowest_plasmon_eV": 11.43, "interband_onset_eV": null, "reflectance_percent": {"450 nm": 39, "550 nm": 44, "633 nm": 45, "650 nm": 45}, "permittivity_at_633_nm": {"ε1": 5.6, "ε2": 15}, "dip_in_reflectance": {"wavelength_nm": 450, "reflectance_percent": 39}, "interband_ε2": {"0.5 eV": 26, "0.75 eV": 22, "1 eV": 14, "1.25 eV": 13, "1.5 eV": 13, "2 eV": 15, "3 eV": 12, "5 eV": 5.2}, "colour_CIELAB": {"L*": 72, "a*": 0, "b*": 4, "C*": 4}, "sunlight_absorbed_by_an_opaque_piece_percent": 55, "daylight_through_a_10_nm_film_percent": 32, "width_of_hyperbolic_range_eV": 0.0, "absorption_of_a_small_sphere_in_water_um2_per_um3": {"400 to 700 nm": 17, "700 to 1350 nm": 6.3}, "mean_interband_ε2_from_800_to_2500_nm": 17}, "ground_state": {"method": "r²SCAN", "program": "dft", "energy_above_hull_meV_per_atom": 86, "magnetic_order": "ferromagnetic", "kind_of_order_is_decided_in_this_method": false}, "notes_on_the_results": {"notes": ["The free electrons' plasma energy is 1.95 eV (2.4 across c and 0.6 along c). The plasmon is given for light polarised across c, where the crystal conducts best. That polarisation's ε₁ first rises through zero at 0.86 eV, but with an ε₂ of 17 that is too damped to count as a plasmon. The lowest zero that is sharp, or has little loss, is the plasmon at 11.43 eV.", "Up to 8 eV, the mean ε₂ of the transitions between bands has local peaks of 16 at 1.8 eV and 4.7 at 7.0 eV. For light polarised across c, the ε₂ of the transitions between bands is already over 1 at 0.3 eV, the lowest energy that is looked at, so no onset is given. A clear window, in which it stays under 1 just above the plasmon, is looked for only where the plasmon lies under 5 eV.", "The absorption of a small sphere of it in water has no strong, clear peak between 0.5 and 5 eV, but rises to 81 μm² per μm³ by 5 eV. The sphere's plasmon needs ε₁ near −3.5 and a small ε₂.", "From 4.05 eV to 4.79 eV, ε₁ is negative for one polarisation and positive for another, and that is the widest of several such stretches. But to count as hyperbolic it has to be larger in size than ε₂ in both, and no such range is 0.05 eV wide. Within that stretch it comes nearest at 4.64 eV, where ε is 0.28 + 5.6i across c and −2.4 + 4.1i along c.", "The remaining notes are on the crystal's structure and ground state.", "The magnetic order is undecided, since the lowest states are too close to rank with confidence."]}, "run_times": {"this_property": ["r²SCAN single point with independent-particle optics (5 atoms, 1,536 k-points, 59 empty bands, spin-polarised): 6.6 min on 16 vCPUs (Intel Xeon)."]}}